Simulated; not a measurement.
{"formula": "Ba5RhAu2", "space_group": "C2/c", "property": "Bader charges", "method": {"name": "r²SCAN, with Bader's analysis of the density", "program": "our DFT code", "known_error": "In our tests on over 100 crystals, our DFT code's and VASP's mean charges of an element differed by 0.01 e in the median, and by about 0.3 e at most, in perchlorates, where our DFT code's match a calculation with all the electrons."}, "notes": ["Sites are numbered by element in the order of the structure's list, and are given only where an element's atoms differ by 0.05 e or more.", "A Bader charge is not an oxidation state: in a salt it's usually smaller, and in an alloy it also counts how the atoms share the space.", "Our own script averages the atoms' charges, and gives any maximum of the density on a bond between two like atoms of a non-metal or metalloid to those atoms.", "Electrons between the atoms, as in an electride, count as an atom's unless the density has a maximum there.", "The values leave out spin–orbit coupling."], "structure": {"cell": {"a": 19.096, "b": 7.762, "c": 8.559, "beta": 97.09}, "sites": [["Ba", "4e", 0, 0.0723, 0.25], ["Ba", "8f", 0.1006, 0.3904, 0.9197], ["Ba", "8f", 0.213, 0.068, 0.304], ["Rh", "4c", 0.25, 0.25, 0], ["Au", "8f", 0.0974, 0.2082, 0.5699]], "relaxed_in": "r²SCAN", "starting_structure": "a calculated one from the Alexandria database"}, "values": {"mean_charges_e": {"Ba": 0.99, "Rh": -1.73, "Au": -1.6}, "charges_of_unlike_sites_e": {"Ba1": 0.96, "Ba2": 0.96, "Ba3": 1.03}, "mean_basin_volumes_Å3": {"Ba": 35.9, "Rh": 39.1, "Au": 48.1}}, "ground_state": {"method": "r²SCAN", "program": "our DFT code", "energy_above_hull_meV_per_atom": 28, "magnetic_order": "none"}, "notes_on_the_results": {"notes": ["The remaining notes are on the crystal's structure and ground state.", "The crystal lies 28 meV per atom above another structure of this formula, one built by analogy with a form of La₅RhAu₂, in space group Pbam."]}, "run_times": {"this_property": ["Our DFT code, r²SCAN single point with Bader charges (16 atoms, 162 k-points): 41 s on 16 vCPUs (Intel Xeon)."]}}